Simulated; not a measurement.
{"formula": "Rb3LiU3S8", "space_group": "R-3m", "property": "magnetic ordering temperature, exchange couplings and magnons", "method": {"name": "r²SCAN+rVV10 fit to collinear orders' energies, with a classical Monte Carlo", "program": "The DFT code and UppASD 6.0.2", "known_error": "Our tests had too few crystals with such spins to give its error."}, "notes": ["These values belong to the calculated collinear order, which may well not be the real one, and another order would have others.", "The couplings are from the energies of collinear orders, with the relaxed crystal held. 11 runs were made, in cells of up to 30 atoms. The k-meshes have 24 to 64 points.", "The Curie–Weiss temperature is much rougher than an ordering temperature, and can have the wrong sign where couplings compete.", "With the same couplings, quantum spins S would have mean-field and Curie–Weiss temperatures (S + 1)/S times as large as these classical ones.", "The remaining notes are on the crystal's structure and ground state.", "A partly filled 5f shell has several states in r²SCAN, and a calculation can end in one that is up to 0.1 eV per atom above the lowest, with another gap and another ranking of the magnetic orders.", "The ground state's moments on uranium are the spins alone, without the orbital moments that spin–orbit coupling brings. The real moments on uranium, and their order, may be quite different, or they may vanish.", "r²SCAN puts the filled 5f levels of uranium too high and the empty ones too low, so the real gap may be much wider than r²SCAN's.", "r²SCAN+rVV10 can choose the wrong magnetic order, or give one to a crystal that really has none."], "caution": "Some of these results are doubtful; see the notes after them.", "structure": {"cell": {"a": 8.057, "c": 22.827}, "sites": [["Rb", "9d", 0.5, 0, 0.5], ["Li", "3a", 0, 0, 0], ["U", "9e", 0.5, 0, 0], ["S", "6c", 0, 0, 0.268], ["S", "18h", 0.1604, 0.8396, 0.6045]], "relaxed_in": "r²SCAN+rVV10", "starting_structure": "a calculated one from the Alexandria database"}, "values": {"curie_temperature_K": null}, "ground_state": {"method": "r²SCAN+rVV10", "program": "dft", "energy_above_hull_meV_per_atom": 36, "magnetic_order": "ferromagnetic", "kind_of_order_is_decided_in_this_method": false}, "notes_on_the_results": {"notes": ["Because of the f moments of U, none of the figures below is given as a value.", "They are fitted to E = −Σ J e·e over pairs of unit vectors, so a positive J favours parallel spins. There are 5 couplings, out to 8.1 Å, which take in those of longer bonds. Of the couplings, 2 are too small to tell from none, and taken as none. The fit misses the energies by 0.43 meV per spin, where those energies span 44 meV per spin. The spins are U 2.0 μB, by the orders' net moments. Spin–orbit coupling is left out, and the functional describes the f moments of U badly, so what follows may be far from the truth.", "The chief couplings in meV, each with the first atom's number of such neighbours: U–U +15.6 (4 at 4.03 Å), +0.7 (4 at 6.98 Å), +0.6 (4 at 8.06 Å).", "All of one atom's couplings add up to: U +67.3 meV.", "In the model this order is stable against every small turn, so no spiral, canting or other order lies lower.", "In a classical Monte Carlo (UppASD) it orders at 110 K, against 260 K in mean field. In one direction its order has next to no stiffness, since its layers or chains are hardly coupled or since couplings cancel, and a lone layer or chain of such spins never quite orders. So the Monte Carlo's figure is only an estimate: the temperature at which the order spreads across the finite sample that was simulated, or across one of its layers. Whether and where the real crystal orders would depend on its anisotropy and on quantum fluctuations, which are left out. The Curie–Weiss temperature is +260 K for these classical spins.", "Magnons, by UppASD's linear spin-wave theory without anisotropy: their band is 98 meV wide, and some spins twist almost freely, at least in one direction, so no stiffness is given for the long waves.", "The remaining notes are on the crystal's structure and ground state.", "The magnetic order is undecided, since the lowest states are too close to rank with confidence."]}, "run_times": {"this_property": ["r²SCAN+rVV10 single point, 11 runs (spin-polarised): from 10 s (30 atoms, 32 k-points) to 2.7 min (30 atoms, 24 k-points) on 16 vCPUs, summing to 9.2 min.", "UppASD, classical Heisenberg Monte Carlo temperature scan with the model's ground state and spin waves (3 spins and 18 couplings per cell, supercells of some thousands of spins): 37 s on 16 vCPUs (AMD EPYC).", "Together these used 2.6 vCPU-hours."]}}